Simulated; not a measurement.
{"formula": "NbV2Pd9", "space_group": "P4/mmm", "property": "orbital make-up of the electronic states", "method": {"name": "r²SCAN, with Löwdin's projections of the states", "program": "our DFT code", "known_error": "In our tests on 61 crystals, our DFT code and VASP agreed within 0.05 eV on a centre and 1 point on a share nine times in ten, but another choice of orbitals often changes a share by 10 to 60% of itself, and typically moves a centre by 0.1 eV, or by 0.3 for an early metal's d and 0.7 for a metal's p."}, "notes": ["Our DFT code projects the states on free atoms' orbitals, made orthogonal by Löwdin's method, and our own script averages over energy, so counts and shares are approximate.", "A shell's centre is the mean energy of the middle 80% of its filled states, over all its element's atoms, and its marks are the means around their 10% and 90% points. Its count includes its share of the bonds, so a formally empty shell has one too.", "Energies are from the Fermi level, and states are counted down to −12 eV, or −17 for Nb 4d and V 3d. A shell may have gaps between its marks, so its centre is a mean and needn't be a level. Weight in a distant band can pull a mark far out, and the centre too.", "Densities of states are of both spins, and are converged to about 5%, except beside narrow peaks and in dips. Those at the Fermi level are averaged over about 0.1 eV, so beside a steep edge they take in its tail.", "The rest of the states lies in shells that aren't named, such as most elements' outer s, or in no orbital, as between the atoms. Most metals' empty p shells aren't projected on, so their neighbours' counts and shares take in part of that weight.", "The remaining notes are on the crystal's structure and ground state.", "r²SCAN can give a metal moments that are too large, or that the real one lacks, and can choose the wrong order."], "caution": "The crystal's structure or ground state is in some doubt; see the notes after the results.", "structure": {"cell": {"a": 3.928, "c": 11.598}, "sites": [["Nb", "1a", 0, 0, 0], ["V", "2g", 0, 0, 0.342], ["Pd", "1c", 0.5, 0.5, 0], ["Pd", "2e", 0, 0.5, 0.5], ["Pd", "2h", 0.5, 0.5, 0.3325], ["Pd", "4i", 0, 0.5, 0.1661]], "relaxed_in": "r²SCAN", "starting_structure": "a calculated one from the Alexandria database"}, "values": {"filled_shells": {"Nb 4d": {"electrons_per_atom": 4.0, "centre_eV": -3.47, "lower_mark_eV": -5.7, "upper_mark_eV": -0.8}, "V 3d": {"electrons_per_atom": 3.6, "centre_eV": -1.94, "lower_mark_eV": -4.7, "upper_mark_eV": -0.3}, "Pd 4d": {"electrons_per_atom": 9.3, "centre_eV": -3.37, "lower_mark_eV": -5.2, "upper_mark_eV": -1.3}}, "states_at_the_fermi_level_per_eV_per_atom": 0.5, "mean_states_per_eV_per_atom_in_ranges_from_the_fermi_level": {"−1.5 to 0 eV": 0.88, "−0.3 to 0 eV": 0.4, "0 to 0.3 eV": 0.58, "0 to 1.5 eV": 0.89}, "shares_at_the_fermi_level_percent": {"V 3d": 52, "Pd 4d": 29, "Nb 4d": 9, "the rest": 10}, "states_at_the_fermi_level_per_eV_per_atom_of_its_element": {"Nb 4d": 0.51, "V 3d": 1.53, "Pd 4d": 0.19}}, "ground_state": {"method": "r²SCAN", "program": "our DFT code", "energy_above_hull_meV_per_atom": 15, "magnetic_order": "ferromagnetic", "kind_of_order_is_decided_in_this_method": false}, "notes_on_the_results": {"notes": ["Within 1.5 eV of the Fermi level the density of states, per eV and atom and averaged over about 0.1 eV, is highest (1.33) at +1.05 eV. Within 1.5 eV of the Fermi level it is lowest (0.37) at −0.20 eV.", "The remaining notes are on the crystal's structure and ground state.", "The magnetic order is undecided, since the lowest states are too close to rank with confidence."]}, "run_times": {"this_property": ["Our DFT code, r²SCAN single point with density of states (12 atoms, 243 k-points, 1,734-point k-mesh for the density of states, spin-polarised): 79 s on 16 vCPUs (Intel Xeon)."]}}